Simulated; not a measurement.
{"fragment": "CCHCHCC", "formula": "C5H2", "face": "Cu(111)", "about": "Part of a network of reactions for the thermal atomic layer deposition of Cu on itself. The slab was cut from the crystal at rev-vdW-DF2's lattice (a = 3.608 Å), and is 6.2 Å thick, with its lowest 50% of atoms held. In rev-vdW-DF2's tests of this slab with Cl, CO and an adatom, a finer k-mesh than the energies' moved an energy of adsorption by up to 0.02 eV (1.4%), a wider cell (where the site was the same) by 0.03 eV (2.2%), and more held layers by 0.04 eV (3.0%), where the percentages are of those energies' mean size.", "method": "Plane-wave PAW DFT. rev-vdW-DF2 made the structures and vibrations, from starts that learned potentials proposed, and r²SCAN+rVV10, optB88-vdW and RPBE are single points on those structures. optB88-vdW is close kin to rev-vdW-DF2, so their agreement shows little, and RPBE has no dispersion, so it binds large fragments too weakly. A star marks what is adsorbed. Each fragment is alone in its cell on a clean face, where a film that grows is crowded and rough. Energies are electronic, with no zero-point energy unless they say so. The slab is Cu64, with its lowest 32 atoms held, in a cell of 0.90 nm² by 22.5 Å, with a dipole correction. Its k-mesh is 2×2 shifted for structures and 4×4 shifted for energies, which are extrapolated from a Gaussian smearing of 0.2 eV. Each energy had a search for lower electronic states. rev-vdW-DF2's also tested for a magnet, and the other methods have spin only where it found one. Free molecules and solids were relaxed in rev-vdW-DF2 too, in cells and meshes of their own, and each method has one cutoff for them and the slab. Atoms count as bonded within 1.22 times the sum of their covalent radii plus 0.1 Å, and hollows of different stacking aren't told apart. Wavenumbers are with the slab held still, so by the reduced mass the stretch of a bond to one of its atoms is too low, by up to about half where that atom is much the lighter.", "search": "The learned potential PET-MAD relaxed 112 starts, which were made by docking it at random sites. It then tried 96 changes to the lowest. Another learned potential relaxed 144 more starts. DFT relaxed 6 of the proposed structures. Its state came from none of those searches' starts, but from a second search or a saddle's descent.", "known_errors": ["Against 9 binding energies of H, O and small molecules on Ru, Rh and Ir, derived from measurements, the mean absolute error was 0.33 eV (29% of the mean size) in rev-vdW-DF2, 0.49 (43%) in r²SCAN+rVV10, 0.33 (29%) in optB88-vdW and 0.29 (25%) in RPBE. In rev-vdW-DF2, all of them were too strong. RPBE's error is mostly that of NH₃ and two alkanes, which it binds too weakly or not at all. In rev-vdW-DF2, 7 differences between them of over 0.2 eV (0.61 on average) were 25% off, and 100% had the right sign. So rev-vdW-DF2 missed our pass mark (0.2 eV and 25%, with differences under 50% off and 85% right in sign). Trends between faces are barely tested. No measured case had a halogen, a precursor or a large ligand, or was on Mo or a compound.", "A random 75 early fragments were searched again, about three times as hard and from another seed. In rev-vdW-DF2 that found a state over 0.1 eV lower (3% of a mean formation energy) in 6 of them, by at most 0.8 eV. The larger ones among them had had about 50 to 65 starts on PET-MAD, where later ones have 112."], "first_starts_that_became_something_else_on_PET-MAD": {"cyclo[CCCCHCH]*": 3, "cyclo[CCH(CC)CH]*": 1, "CHCCHCC*": 1}, "formation_energy_eV": {"reaction": "5 CH4(g) → CCHCHCC* + 9 H2(g)", "rev-vdW-DF2": 8.39, "r²SCAN+rVV10": 8.89, "optB88-vdW": 8.35, "RPBE": 9.82, "range": "1.47 eV, 17% of their mean size (0.54 eV without RPBE)", "signs": "agree"}, "in_rev-vdW-DF2": {"bonded": "C to 3 Cu (×2); C to 1 Cu", "bonds_to_the_slab_Å": {"C1–Cu(s)": [1.99, 1.99, 2.06], "C2–Cu(s)": [2.18], "C7–Cu(s)": [1.91, 1.91, 2.07]}, "own_bonds_Å": {"C1–C2": 1.28, "C2–C3": 1.38, "C3–H4": 1.09, "C3–C5": 1.4, "C5–H6": 1.1, "C5–C7": 1.41}, "bader_charge_e": -1.04, "bader_charges_e": {"C1": -0.33, "C2": -0.35, "C3": 0.06, "H4": 0.06, "C5": 0.01, "H6": 0.05, "C7": -0.54}, "work_function_eV": {"clean": 5.02, "with_it": 4.55}, "d_band_centre_of_the_bonded_atoms_when_clean_eV": -2.44, "largest_move_of_a_slab_atom_Å": 0.25, "wavenumbers_cm-1": "104 152 211 247 300 341 374 421 438 525 695 707 869 958 1104 1159 1360 1371 1800 3005 3060", "poses_and_their_eV_above_it_on_the_structures_mesh": [["C to 3 Cu (×2); C to 1 Cu", 0.0], ["C to 3 Cu (×2)", 0.06], ["C to 3 Cu (×2); C to 1 Cu", 0.08], ["C to 3 Cu (×2); C to 1 Cu", 0.13], ["C to 3 Cu (×2)", 0.25], ["C to 3 Cu (×2)", 0.26]], "structure_Å": "C1 0.00 0.00 1.39; C2 -0.90 0.52 2.15; C3 -1.83 1.05 3.02; H4 -1.66 0.94 4.10; C5 -2.98 1.71 2.58; H6 -3.66 2.10 3.35; C7 -3.33 1.92 1.23; Cu(s) 0.09 -1.54 0.13; Cu(s) -1.35 0.77 0.03; Cu(s) 1.38 0.68 0.13; Cu(s) -4.90 2.82 0.23; Cu(s) -3.83 0.54 0.01; Cu(s) -2.39 3.04 0.01"}, "run_times": ["a search for a fragment's poses with the learned potential PET-MAD (71 atoms): 848 s on 16 vCPUs (Intel Xeon).", "relaxations with a learned potential, and not DFT (71 atoms): 32 s on one shared H100.", "rev-vdW-DF2 relaxation of a slab, 7 runs (64 to 71 atoms): 33 to 130 s each on 16 vCPUs (AMD EPYC, Intel Xeon).", "rev-vdW-DF2 single point on a slab, with a search for lower electronic states, 4 runs (64 to 71 atoms): 61 to 934 s each on 16 vCPUs (AMD EPYC, Intel Xeon).", "r²SCAN+rVV10 single point on a slab, with a search for lower electronic states, 2 runs (64 to 71 atoms): 156 to 341 s each on 16 vCPUs (AMD EPYC, Intel Xeon).", "optB88-vdW single point on a slab, with a search for lower electronic states, 2 runs (64 to 71 atoms): 51 to 117 s each on 16 vCPUs (AMD EPYC, Intel Xeon).", "RPBE single point on a slab, with a search for lower electronic states, 2 runs (64 to 71 atoms): 42 to 161 s each on 16 vCPUs (AMD EPYC).", "rev-vdW-DF2 force constants of an adsorbate by finite differences in the DFT code, 2 runs (71 atoms): 328 to 432 s each on 16 vCPUs (AMD EPYC)."]}